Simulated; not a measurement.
{"formula": "NpHCl2", "space_group": "P6_3/mmc", "property": "refractive index and optical absorption", "method": {"name": "r²SCAN+rVV10 by independent particles, moved to HSE06's gap, without excitons, local fields, phonons or spin–orbit coupling", "program": "dft", "known_error": "We have no test on magnets, and in our tests on 54 other crystals with direct gaps over 1.2 eV, it missed the refractive index measured below the gap by 3% on average."}, "notes": ["Spin–orbit coupling, which is left out, splits a partly filled f shell, and may change the gap and this spectrum markedly.", "The onsets share the error of HSE06's gap. We have no test on such magnets, and in our tests on four magnetic dioxides of actinides HSE06 missed the measured gap by 0.3 eV on average.", "The remaining notes are on the crystal's structure and ground state.", "A partly filled 5f shell has several states in r²SCAN, and a calculation can end in one that is up to 0.1 eV per atom above the lowest, with another gap and another ranking of the magnetic orders.", "The ground state's moments on neptunium are the spins alone, without the orbital moments that spin–orbit coupling brings. The real moments on neptunium, and their order, may be quite different, or they may vanish.", "r²SCAN puts the filled 5f levels of neptunium too high and the empty ones too low, so the real gap may be much wider than r²SCAN's, as it was by 1.5 to 2 eV in our tests of three dioxides.", "With spin–orbit coupling a gap in r²SCAN+rVV10 is usually too narrow, so it needn't be nearer the real one than the gap without.", "r²SCAN+rVV10 can choose the wrong magnetic order, or give one to a crystal that really has none."], "caution": "Some of these results are doubtful; see the notes after them.", "structure": {"cell": {"a": 3.897, "c": 12.899}, "sites": [["Np", "2b", 0, 0, 0.25], ["H", "2c", "1/3", "2/3", 0.25], ["Cl", "4f", "1/3", "2/3", 0.6117]], "relaxed_in": "r²SCAN+rVV10", "starting_structure": "a calculated one from the Alexandria database"}, "values": {"refractive_index_at_long_wavelengths": 1.97, "electronic_permittivity": 3.89, "refractive_index_at_589_nm": 2.02, "refractive_index_at_589_nm_by_polarisation": {"across c": 2.07, "along c": 1.92}, "birefringence_at_long_wavelengths": 0.141, "birefringence_at_589_nm": 0.168, "abbe_number": 24, "onset_of_direct_absorption_at_1_per_μm_eV": 3.47, "onset_above_band_gap_eV": 0.0, "onset_of_direct_absorption_at_10_per_μm_eV": 3.49, "direct_absorption_at_589_nm_per_μm": 0, "efficiency_of_an_ideal_solar_cell_0.5_μm_thick_by_direct_absorption_percent": 1.4}, "ground_state": {"method": "r²SCAN+rVV10", "program": "dft", "energy_above_hull_meV_per_atom": 9, "magnetic_order": "antiferromagnetic"}, "notes_on_the_results": {"notes": ["Every transition is moved up by 1.74 eV, which makes the least direct gap 3.47 eV, as in HSE06. That is also its band gap.", "The transition across r²SCAN+rVV10's least direct gap is weak: its Kane energy 2|p|²/m is 0.11 eV, as a mean over polarisations (0.16 across c and 0.00 along c). That is summed over the 2 transitions within about 0.03 eV of the lowest. No transition at that point up to 3.0 eV higher has a mean Kane energy of 1 eV. But absorption is strong just above that gap, so the transition across the least direct gap doesn't describe the edge.", "Some polarisation reaches 1 per μm at 3.47 eV, and at 3.56 eV all of them do, a spread of 0.10 eV. By axis, it is first reached at 3.47 eV across c and 3.55 eV along c.", "Up to 10 eV, the mean ε₂, smoothed by 0.1 eV, has 7 peaks, of which the lowest in energy and the most prominent are 0.91 at 3.8 eV, 2.7 at 6.6 eV, 3.4 at 7.3 eV and 4.4 at 7.9 eV.", "The shift exceeds the gap that it corrects, so the strength of the absorption near the edge is uncertain. Where that absorption is strong, the index is uncertain too, even at long wavelengths. In a magnet one shift for all transitions is crude, and those within an ion's own shell, which colour many such crystals, are missing. Its magnetic order, with its orbitals, has less symmetry than the given structure, and so adds to any difference between polarisations. Domains, or warmth, would average that part out. Local fields would lower the index and the absorption most for light polarised perpendicular to its layers. In our tests on four layered semiconductors, that index less the one within the layers was 0.2 to 0.6 too high, so a large birefringence may be half the real one, and a small one many times too small or of the wrong sign. With Np, spin–orbit coupling could lower the edge by anything from almost nothing to about 1.2 eV, and no value from this spectrum is corrected for that. If p, d or f levels of Np form a band edge, spin–orbit coupling mixes them, which can brighten a weak or forbidden transition, though not one that parity forbids, and can shrink the spread between polarisations. r²SCAN+rVV10 misplaces the f levels of Np, so the transitions from or to them are unreliable.", "The order of its spins splits polarisations that the given structure makes alike, so the spread of the onsets is unsure, and the birefringence may owe something to that order.", "The remaining notes are on the crystal's structure and ground state.", "In its magnetic order, a distortion shifts atoms by up to 0.04 Å, which is averaged out in the structure that is given."]}, "run_times": {"this_property": ["HSE06 single point with band energies, 2 runs (16 atoms, 36 k-points, bands at 4 k-points, spin-polarised): 11 to 13 min each on 16 vCPUs.", "PBEsol+U single point, 2 runs (16 atoms, 15 k-points, spin-polarised): 30 s to 3.9 min each on 4 vCPUs (Intel Xeon).", "PBEsol+U search for the lowest filling of the orbitals (16 atoms, 15 k-points, spin-polarised, light settings): 12 min on 4 vCPUs (Intel Xeon).", "r²SCAN+rVV10 single point with independent-particle optics, 2 runs (16 atoms, 120 k-points, spin-polarised): 3.0 min (1 k-point for the optics, 75 empty bands) and 7.8 min (113 empty bands, k·p interpolation between the k-points) on 16 vCPUs (AMD EPYC).", "Together these used 10 vCPU-hours."]}}